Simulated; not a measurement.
{"defect": "a vacancy of O", "place": "5.5 Å from the electrode's outer plane at interface 2, in the amorphous Al₂O₃", "stack": "amorphous Al₂O₃ between Ru(0001) electrodes", "series": ["A vacancy of O, in a stack of amorphous Al₂O₃ between Ru(0001) electrodes, by its depth"], "model": "The clean cell has 215 atoms and an area of 95 Å², with sides of 9.8 and 9.8 Å. It repeats the electrode and the oxide with no vacuum, so it's a shorted capacitor with two interfaces, whose outer planes of metal are 18.9 Å apart. The electrode is 5 atomic planes of hcp Ru(0001). It has r²SCAN's lattice. The oxide has its exact formula, with no further oxygen for the electrode. So thin a glass lies partly in layers along the electrodes. The learned potential PET-MAD melted the oxide and cooled it over 19 ps to its bulk's density, with springs that kept the electrode whole and the layers from mixing. r²SCAN took the lowest of 3 such stacks, tried 14 local disturbances on it (none of the last round lowered it by over 0.06 eV), and relaxed its atoms and period. It is one model, and a real interface has many structures. A barrier comes from a straight line through the oxide's inner potentials, extended towards the metal, though in a glass they can bend. ", "method": "Plane-wave PAW DFT, with waves that fade out about a cutoff of 510 eV and end at 561, a shifted 2×2×1 k-mesh and 0.2 eV of Gaussian smearing, extrapolated to none. The meta-GGA r²SCAN and the screened hybrid HSE06 each relaxed all the atoms, and the meta-GGA LAK is a single point on r²SCAN's structures. Each functional's last run had a search for lower electronic states, and a free spin unless a note says otherwise. A hybrid gives the oxide the widest gap of these, and is the least suited to the metal. The learned potential PET-MAD relaxed 17 starts at this site. r²SCAN relaxed 3 of the resulting forms and the unrelaxed site, and then the lowest with its ions moved as for a higher and a lower charge. HSE06 began from r²SCAN's lowest, from any near rival of another charge, from the unrelaxed site, and with those moves if a level lay near the Fermi level. Before r²SCAN's lowest form was chosen, another learned potential relaxed 64 distortions of the best so far, and r²SCAN relaxed 1 of the new forms that it gave. The lattice is the clean stack's. Every formation energy includes r²SCAN's step to a 4×4×1 mesh, which is +0.00 eV. The oxide's band edges are its bulk's in the same functional, lined up by the potential at its inner atoms. A glass's lie in the tails of its bands. The cell is neutral, so any charge on the defect comes from the electrodes, whose Fermi level sets it. Every value is for this cell's 10.5 × 10¹³ defects per cm², with no correction to a lone defect. Inside the oxide that density favours smaller charges, lowers a positive defect's levels and raises a negative one's. No value has vibrations or temperature.", "known_errors": "Against 10 measured barriers for electrons, in stacks with stoichiometric interfaces, HSE06 was 1.34 eV off on average (42% of their size), mostly too low. That failed our check, as it did no better between like cases than predicting no change. Against 8 measured barriers for electrons, in stacks with oxidised interfaces, HSE06 was 0.80 eV off on average (25% of their size), mostly too low. That failed our check, as it did no better between like cases than predicting no change. A defect's shift of the barrier had the measured sign in 9 of 9 cases in HSE06, as a median over sites, though 7 of those medians were under 0.1 eV. No formation energy or size of a shift was checked. Where this model's barriers differ from a real gate's, a defect inside the oxide can take another charge there, and its energy differs by about its charge times that. In r²SCAN, doubling the cell's area (at one k-point) lowered the formation energies of charged defects inside the oxide by 0.07 to 0.21 eV in HfO₂ (four cases, averaging 3.5% of their mean size) and by 0.4 to 0.5 eV in SiO₂ (three, 23%). It moved two in amorphous Al₂O₃ by −0.1 and +0.7 eV, the second of which had rebuilt the small cell's glass, and two at an interface by up to 0.06 eV. A harder search, from other random starts, agreed within 0.02 eV in 22 of 23 sampled cases, and lowered one O vacancy in a glass by 1.4 eV (23%). Both used only PET-MAD. Further starts from another learned potential lowered 5 of 50 cases by over 0.1 eV, by a median of 0.4 eV (19%) and up to 4.8, and the method says whether this case had those. No search annealed, so a lower form can still be missed, above all in a glass.", "notes": ["In HSE06 and r²SCAN the bonding also changed over 5 Å from the defect (Ru63–O201, Ru64–O201 and O89–Al156), which is particular to this model, and the bands' shifts include that dipole.", "With a free spin HSE06 makes a false magnet of this electrode (0.30 μB on its average atom), so its values here have no spin.", "In LAK the spins of far atoms differ from the clean stack's, which adds noise to that energy."], "conventions": "A formation energy exchanges atoms with O₂ molecules. Edges and peaks count from the Fermi level, and the near atoms' places from the defect, with z rising through the oxide from interface 1 to 2. The barrier runs from the Fermi level to the oxide's conduction edge, and HSE06's is for its own relaxed stack. The bands' shift fades towards a far electrode because the two are shorted. A peak is one in the density of Kohn–Sham states on the oxide's atoms near the defect, between −5 and +2.8 eV, and isn't a charge transition level. An orbital of both spins that lay wholly on those atoms would count as two states. The defect's charge state counts from the clean site, and is inferred from the count of electrons, the spin and the electrode's gain of Bader electrons, where those agree. Other charge states are given if they were found within 0.7 eV in r²SCAN, or 0.35 in HSE06. The electrode's gain is a tenth to four fifths of the charge, since the oxide's polarisation offsets part of it, and its outer layer can take part. The energy of moving this site's O atom elsewhere is the vacancy's formation energy plus that of the O in its new place, in a separate cell with r²SCAN's structure, so the two don't interact. A negative scavenging energy means that the electrode's interior would take it. An O that is added at the interface often takes another's site and pushes that one along it or into the oxide, so its energy depends on this model's structure.", "the_site_in_the_clean_stack_in_r²SCAN": [{"atom": "O159", "bonds_angstrom": ["Al 1.79", "Al 1.82", "Al 1.88"]}], "formation_energy_eV": {"HSE06": 4.78, "LAK": 5.34, "r²SCAN": 5.3}, "inferred_charge_state": {"HSE06": "+2", "LAK": "+2", "r²SCAN": "+2"}, "scavenging_energies_eV": {"between the electrode's inner atoms": {"HSE06": 5.88, "LAK": 6.36, "r²SCAN": 6.23}}, "moving_its_O_to_the_nearer_interface_eV": {"HSE06": 1.79, "LAK": 2.21, "r²SCAN": 2.14}, "agreement_of_the_functionals": {"formation_energy": "the same sign in all, with a spread of 0.56 eV, or 11% of its mean size"}, "relaxed_structure": {"HSE06": {"bonds_angstrom": {"Al158": {"O129": 1.75, "O107": 1.78, "O105": 1.8, "O130": 1.82}, "Al133": {"O215": 1.75, "O212": 1.77, "O124": 1.8}, "Al101": {"O178": 1.74, "O124": 1.75, "O206": 1.77, "O100": 1.77}}, "distances_across_the_vacancy_angstrom": {"Al133–Al101": {"now": 3.0, "clean": 2.71}, "Al158–Al133": {"now": 3.31, "clean": 3.08}, "Al158–Al101": {"now": 4.16, "clean": 3.55}}, "new_bonds_between_host_atoms_angstrom": {"Ru2–Al183": 2.48, "Ru63–O201": 2.37, "Ru64–O201": 2.46, "Al87–O129": 1.87, "O89–Al156": 2.08, "O125–Al155": 1.93, "O130–Al158": 1.82}, "broken_bonds_angstrom": {"O100–Al186": 2.67, "O129–Al183": 3.21, "O130–Al177": 3.01}, "largest_move_of_a_host_atom_angstrom": {"within 5 Å": 1.16, "beyond": 0.68}, "near_atoms_angstrom": {"O130": [0.76, -0.36, 1.59], "Al133": [-0.76, 0.45, 1.79], "O178": [0.04, 1.23, -1.58], "Al158": [1.6, -1.32, 0.29], "O124": [-2.03, 0.36, 0.53], "Al101": [-1.59, 1.0, -1.04], "O107": [1.76, -1.42, -1.48], "O215": [-0.7, 2.2, 1.88], "O129": [0.78, -2.82, 0.69], "Al171": [0.63, 0.58, -3.09], "O204": [-0.26, -0.98, -3.13], "O105": [3.27, -0.7, 0.51], "O206": [-2.49, 0.14, -2.3], "O212": [-1.85, -0.48, 2.83], "Al187": [1.79, 2.54, -1.44], "O210": [2.88, 1.91, -0.19], "O170": [0.4, 3.47, -0.55], "O100": [-2.23, 2.65, -1.11]}}, "r²SCAN": {"bonds_angstrom": {"Al158": {"O129": 1.76, "O107": 1.79, "O105": 1.8, "O130": 1.81}, "Al133": {"O215": 1.75, "O212": 1.77, "O124": 1.79}, "Al101": {"O178": 1.74, "O124": 1.74, "O206": 1.76, "O100": 1.77}}, "distances_across_the_vacancy_angstrom": {"Al133–Al101": {"now": 2.98, "clean": 2.69}, "Al158–Al133": {"now": 3.31, "clean": 3.08}, "Al158–Al101": {"now": 4.11, "clean": 3.54}}, "new_bonds_between_host_atoms_angstrom": {"Al87–O129": 1.86, "O89–Al156": 2.06, "O125–Al155": 1.95, "O130–Al158": 1.81}, "broken_bonds_angstrom": {"O100–Al186": 2.62, "O129–Al183": 3.2, "O130–Al177": 3.01}, "largest_move_of_a_host_atom_angstrom": {"within 5 Å": 1.13, "beyond": 0.38}}}, "other_minima_without_the_electronic_search": {"HSE06": [{"eV_higher": 0.46}, {"eV_higher": 1.64}], "r²SCAN": [{"eV_higher": 0.35}, {"eV_higher": 1.54}]}, "electrons": {"HSE06": {"those_edges_as_the_layer_of_defects_shifts_them_eV": {"valence": -3.67, "conduction": 1.77}, "peaks_that_it_adds_in_that_gap": "none found", "bader_electrons_gained_by_the_electrode": 1.24, "bader_charges": {"Al158": 2.57, "Al133": 2.55, "Al101": 2.57}, "their_changes_from_the_clean_stack": {"Al158": 0.0, "Al133": -0.02, "Al101": -0.02}, "shift_of_the_oxide's_bands_eV_by_distance_from_that_interface": {"4 Å": -0.21, "8 Å": -0.23, "10 Å": -0.05, "13 Å": 0.0, "15 Å": -0.04}}, "LAK": {"those_edges_as_the_layer_of_defects_shifts_them_eV": {"valence": -2.98, "conduction": 1.5}, "peaks_that_it_adds_in_that_gap": "none found", "bader_electrons_gained_by_the_electrode": 1.37, "bader_charges": {"Al158": 2.58, "Al133": 2.57, "Al101": 2.59}, "their_changes_from_the_clean_stack": {"Al158": -0.01, "Al133": -0.02, "Al101": -0.02}, "spin_on_the_near_atoms_muB": 0.0, "shift_of_the_oxide's_bands_eV_by_distance_from_that_interface": {"4 Å": -0.2, "8 Å": -0.21, "10 Å": -0.02, "13 Å": 0.03, "15 Å": 0.01}}, "r²SCAN": {"those_edges_as_the_layer_of_defects_shifts_them_eV": {"valence": -2.87, "conduction": 1.5}, "peaks_that_it_adds_in_that_gap": "none found", "bader_electrons_gained_by_the_electrode": 1.3, "bader_charges": {"Al158": 2.58, "Al133": 2.56, "Al101": 2.58}, "their_changes_from_the_clean_stack": {"Al158": 0.0, "Al133": -0.02, "Al101": -0.02}, "spin_on_the_near_atoms_muB": 0.0, "shift_of_the_oxide's_bands_eV_by_distance_from_that_interface": {"4 Å": -0.2, "8 Å": -0.22, "10 Å": -0.03, "13 Å": 0.02, "15 Å": 0.01}}}, "run_times": ["search of the defect's forms with the learned potential PET-MAD, 3 runs (214 to 216 atoms): 182 to 483 s each on 16 vCPUs (AMD EPYC).", "relaxation with r²SCAN, 21 runs (214 to 216 atoms): 51 to 1,062 s each on 16 vCPUs (AMD EPYC, AMD EPYC 9755, Intel Xeon, Intel Xeon 6975P-C).", "single point with r²SCAN, 8 runs (214 to 216 atoms): 232 to 1,685 s each on 16 vCPUs (AMD EPYC, AMD EPYC 9755, Intel Xeon).", "relaxation with r²SCAN, 2 runs (214 to 215 atoms): 14 to 24 s each on one H100.", "relaxations with a learned potential, and not DFT, 3 runs (214 to 216 atoms): 6 to 10 s each on one shared H100.", "single point with r²SCAN (214 atoms): 13 s on one H100.", "single point with HSE06, 4 runs (215 to 216 atoms): 44 to 897 s each on one H200.", "single point with HSE06, 2 runs (214 to 215 atoms): 46 s each on one H100.", "relaxation with HSE06, 5 runs (214 to 215 atoms): 22 to 30 s each on one H100.", "single point with LAK, 3 runs (215 to 216 atoms): 1,353 to 1,825 s each on 16 vCPUs (AMD EPYC).", "single point with LAK, 2 runs (214 atoms): 44 to 45 s each on one H100.", "survey of an interstitial's places with the learned potential PET-MAD, 2 runs (216 atoms): 105 to 125 s each on 16 vCPUs (AMD EPYC).", "single point with PBEsol, 3 runs (215 to 216 atoms): 260 to 665 s each on 16 vCPUs (AMD EPYC)."]}